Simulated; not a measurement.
{"formula": "AgCoPdO4", "space_group": "Imma", "property": "lattice thermal conductivity", "of": {"temperature_K": 300}, "method": {"name": "the phonons' Boltzmann equation with three-phonon, four-phonon and isotope scattering, and wave-like tunnelling between branches, on forces from r²SCAN+U", "program": "The DFT code, phono3py 4.13 and FourPhonon 1.3, with our own scripts for the force constants", "known_error": "In our test of r²SCAN near 300 K on 44 crystals that are bonded in three dimensions, it lay typically 13% above single crystals' measured values and 50% above polycrystals', and one in ten was off by a factor of 2."}, "notes": ["The crystal is taken as perfectly ordered, and any mixing of its elements on one kind of site, as in a solid solution, would usually lower the conductivity, and greatly if their masses differ widely.", "The conductivity is a mean over directions, for the perfect lattice as it is at 0 K, whether or not that survives to this temperature.", "The force constants were fitted to the forces in 100 randomly displaced supercells, with Born charges found by perturbation theory with r²SCAN+U.", "The strongest bonds set the cubic forces' share, which says little of a loosely held atom.", "The carriers' medians are weighted by the heat that each mode carries, and that of the free path needn't be the product of the other two. These medians follow whichever modes still carry the heat, so more scattering can raise them.", "Branches are counted from the lowest at each wavevector.", "The phonons' mesh has 630 wavevectors, and a listed mode's share of the heat is that of all its equivalent wavevectors together. The modes nearest Γ also stand for the longer waves that the mesh misses, so their shares, and those of the lowest frequencies, depend on the mesh.", "Tunnelling between branches is in the conductivity, and is left out of the shares of the heat and of the medians.", "Wavevectors q are in the reciprocal axes of the conventional cell.", "The remaining notes are on the crystal's structure and ground state.", "r²SCAN+U puts Cu's and Ag's filled d levels too high, so such a compound's gap is typically 0.8 to 1.5 eV too narrow, and can close."], "structure": {"cell": {"a": 5.812, "b": 6.328, "c": 8.557}, "sites": [["Ag", "4e", 0, 0.25, 0.6513], ["Co", "4c", 0.25, 0.25, 0.25], ["Pd", "4a", 0, 0, 0], ["O", "8h", 0, 0.0536, 0.2347], ["O", "8i", 0.2202, 0.25, 0.0252]], "relaxed_in": "r²SCAN+U (U = 2.3 eV on Co)", "starting_structure": "a calculated one from the Alexandria database"}, "values": {"conductivity_W_per_m_K": 9.6, "conductivity_by_axis_W_per_m_K": {"a": 9.5, "b": 11, "c": 8.2}, "isotopically_pure_conductivity_W_per_m_K": 9.8, "conductivity_in_100_nm_grains_W_per_m_K": 6.5, "conductivity_by_axis_within_one_100_nm_grain_W_per_m_K": {"a": 6.7, "b": 7.6, "c": 5.3}, "frequency_below_which_heat_is_carried_in_100_nm_grains_cm-1": {"50%": 169, "90%": 328}, "percent_of_heat_by_the_lowest_three_branches_in_100_nm_grains": 38, "lattice_thermal_diffusivity_mm2_per_s": 3.5, "isochoric_heat_capacity_MJ_per_m3_K": 2.73, "heat_carriers": {"median_free_path_nm": 19, "median_speed_km_per_s": 2.5, "median_lifetime_ps": 9.5, "percent_of_heat_capacity_that_carries_half_the_heat": 2.5}, "frequency_below_which_heat_is_carried_cm-1": {"50%": 68, "90%": 307}, "percent_of_heat_by_frequency_cm-1": {"0 to 50": 34, "50 to 100": 22, "100 to 150": 5, "150 to 200": 8, "200 to 250": 11, "250 to 300": 9, "300 to 350": 5, "350 to 400": 3, "over 400": 3}, "percent_of_heat_by_branch": {"1": 17, "2": 17, "3": 20, "4": 1, "5": 2, "6": 1, "7 to 42": 42}, "modes_that_carry_the_most_heat": [{"branch": 3, "at": "q = (0, 1/7, 0)", "equivalent_wavevectors": 2, "frequency_cm-1": 48, "speed_km_per_s": 6.2, "lifetime_ps": 66, "percent_of_heat": 4.3}, {"branch": 3, "at": "q = (0, 0, 1/5)", "equivalent_wavevectors": 2, "frequency_cm-1": 43, "speed_km_per_s": 5.4, "lifetime_ps": 72, "percent_of_heat": 3.8}, {"branch": 3, "at": "q = (1/9, 1/7, 0)", "equivalent_wavevectors": 4, "frequency_cm-1": 56, "speed_km_per_s": 5.6, "lifetime_ps": 33, "percent_of_heat": 2.9}, {"branch": 3, "at": "q = (1/9, 0, 0)", "equivalent_wavevectors": 2, "frequency_cm-1": 34, "speed_km_per_s": 5.1, "lifetime_ps": 80, "percent_of_heat": 2.8}, {"branch": 3, "at": "q = (1/9, 0, 1/5)", "equivalent_wavevectors": 4, "frequency_cm-1": 54, "speed_km_per_s": 4.6, "lifetime_ps": 28, "percent_of_heat": 1.7}, {"branch": 3, "at": "q = (0, 1/7, 1/5)", "equivalent_wavevectors": 4, "frequency_cm-1": 65, "speed_km_per_s": 5.4, "lifetime_ps": 17, "percent_of_heat": 1.4}, {"branch": 2, "at": "q = (1/9, 0, 0)", "equivalent_wavevectors": 2, "frequency_cm-1": 17, "speed_km_per_s": 2.6, "lifetime_ps": 150, "percent_of_heat": 1.4}, {"branch": 1, "at": "q = (1/9, 0, 1/5)", "equivalent_wavevectors": 4, "frequency_cm-1": 25, "speed_km_per_s": 2.5, "lifetime_ps": 71, "percent_of_heat": 1.3}], "heat_capacity_weighted_anharmonic_linewidth_percent_of_frequency": 0.94, "cubic_forces_at_classical_thermal_displacements_percent_of_harmonic": 14, "four_phonon_percent_of_heat_carrying_phonons_scattering": 9, "tunnelling_percent_of_conductivity": 3}, "ground_state": {"method": "r²SCAN+U", "program": "dft", "energy_above_hull_meV_per_atom": 37, "magnetic_order": "none"}, "notes_on_the_results": {"notes": ["The conductivity would be 10% higher without four-phonon scattering, and unchanged in the relaxation-time approximation.", "Our own correction for the longest sound waves, which phono3py's mesh samples poorly, gives 12% of the conductivity.", "The grains' walls are taken to scatter every phonon. The conductivity in grains includes 0.29 W/(m K) of tunnelling, which was calculated again with the walls' scattering added to the modes' widths. The values by axis within one grain include tunnelling.", "By the fitted force constants, the lowest optical mode at Γ is 90 cm⁻¹, moving the atoms mostly along a, with 99% of its kinetic energy on Ag; and the lowest mode of the waves that double the cell, at q = (0, 1/2, 1/2), is 54 cm⁻¹, moving the atoms mostly along a, with 56% of its kinetic energy on Ag, 16% on Pd, 14% on Co and 14% on O. A mode can be low because its atoms are heavy, so these shares needn't show which atom is held most loosely.", "A separate calculation of its harmonic spectrum, by frozen waves, found no imaginary mode at its own wavevectors."]}, "run_times": {"this_property": ["Drawing of randomly displaced supercells: 3 s on 4 vCPUs (AMD EPYC).", "r²SCAN+U single point, 90 runs: from 6 s (42 atoms, 18 k-points) to 69 s (70 atoms, 3×3×3 k-mesh) on 16 vCPUs, summing to 26 min.", "r²SCAN+U single point, 14 runs (42 atoms, 12 k-points): 28 to 55 s each on 4 vCPUs (Intel Xeon), summing to 11 min.", "r²SCAN+U DFPT permittivity and Born charges with their ground state (14 atoms, 144 k-points, further k-points of its own for the field's response): 67 s on 16 vCPUs (Intel Xeon).", "phono3py and FourPhonon, phonon Boltzmann transport with three-phonon scattering and randomly sampled four-phonon processes, after a fit of force constants to given forces (14 atoms, 630 three-phonon q-points): 4.5 min on 16 vCPUs (AMD EPYC).", "Together these used 9.2 vCPU-hours."]}}